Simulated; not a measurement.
{"formula": "C14H14MnN10", "space_group": "P-1", "property": "magnetic ground state among collinear orders", "method": {"name": "r²SCAN+rVV10", "program": "dft", "known_error": "On insulators without a U in our tests, it told rightly whether a magnet has a net moment or is an antiferromagnet in 124 of 135, missed measured ordered moments by 0.4 μB on average, and gave an order to 9 of 22 that really have none. Its competing phases and elements may have used any of our builds. Put on one zero, their energies agreed within 0.13 meV per atom in nine of ten, but about one magnetic run in fifty ended in another state."}, "notes": ["The moments are spins alone, and a site's is that within a sphere whose radius is about 0.4 of its atom's shortest bond.", "A label such as N3 counts that element's sites, in the structure's order.", "r²SCAN makes azides too stable beside N₂. So an azide can seem stable though the real one would release energy by giving off N₂.", "Without a U, the gap in r²SCAN+rVV10 of a compound with moments on an open d shell can be several times too narrow."], "caution": "Some of these results are doubtful; see the notes after them.", "structure": {"cell": {"a": 8.403, "b": 8.377, "c": 11.642, "alpha": 105.87, "beta": 103.66, "gamma": 94.04}, "sites": [["Mn", "2i", 0.1983, 0.018, 0.4879], ["C", "2i", 0.0126, 0.2161, 0.1613], ["C", "2i", 0.0385, 0.1253, 0.2471], ["C", "2i", 0.1223, 0.3628, 0.188], ["C", "2i", 0.1242, 0.8404, 0.9528], ["C", "2i", 0.144, 0.734, 0.0377], ["C", "2i", 0.2006, 0.6837, 0.5611], ["C", "2i", 0.2328, 0.5673, 0.6246], ["C", "2i", 0.2532, 0.4081, 0.2937], ["C", "2i", 0.2704, 0.3082, 0.3716], ["C", "2i", 0.3487, 0.6158, 0.739], ["C", "2i", 0.3834, 0.8911, 0.7181], ["C", "2i", 0.4227, 0.2718, 0.0117], ["C", "2i", 0.438, 0.165, 0.0965], ["C", "2i", 0.4301, 0.7802, 0.7867], ["N", "2i", 0.0432, 0.1376, 0.6027], ["N", "2i", 0.0822, 0.2433, 0.7016], ["N", "2i", 0.119, 0.3455, 0.7962], ["N", "2i", 0.1629, 0.1704, 0.3504], ["N", "2i", 0.2169, 0.9802, 0.9707], ["N", "2i", 0.2725, 0.8447, 0.608], ["N", "2i", 0.3103, 0.8522, 0.3607], ["N", "2i", 0.3422, 0.0276, 0.0787], ["N", "2i", 0.4124, 0.1956, 0.6047], ["N", "2i", 0.449, 0.8304, 0.3796], ["H", "2i", 0.0458, 0.9872, 0.769], ["H", "2i", 0.0317, 0.7213, 0.0687], ["H", "2i", 0.106, 0.4407, 0.127], ["H", "2i", 0.115, 0.6501, 0.4698], ["H", "2i", 0.1602, 0.6075, 0.9878], ["H", "2i", 0.1709, 0.4394, 0.5841], ["H", "2i", 0.2475, 0.7889, 0.1188], ["H", "2i", 0.3418, 0.5196, 0.316], ["H", "2i", 0.3299, 0.2108, 0.9252], ["H", "2i", 0.3716, 0.3381, 0.4549], ["H", "2i", 0.3858, 0.392, 0.0545], ["H", "2i", 0.376, 0.5247, 0.7886], ["H", "2i", 0.4383, 1.0216, 0.7547], ["H", "2i", 0.4579, 0.7002, 0.0058]], "relaxed_in": "r²SCAN+rVV10", "starting_structure": "a measured one from the Crystallography Open Database"}, "values": {"magnetic_order": "antiferromagnetic", "kind_of_order_is_decided_in_this_method": true, "net_moment_μB_per_formula_unit": 0.0, "site_moments_μB": {"Mn": [4.09, -4.09], "N3": [0.04, -0.04]}, "list_of_orders": [{"order": "the ground state's order (spins opposed in none of the Mn–Mn pairs at 3.40 Å, all at 5.08 Å, all at 8.37 Å and none at 10.96 Å)", "energy_meV_per_magnetic_atom": -34}, {"order": "spins opposed in none of the Mn–Mn pairs at 3.40 Å, all at 5.08 Å, all at 8.37 Å and all at 10.96 Å", "energy_meV_per_magnetic_atom": -34}, {"order": "spins opposed in none of the Mn–Mn pairs at 3.40 Å, all at 5.08 Å, none at 8.37 Å and none at 10.96 Å", "energy_meV_per_magnetic_atom": -34}, {"order": "spins opposed in none of the Mn–Mn pairs at 3.40 Å, all at 5.08 Å, none at 8.37 Å and all at 10.96 Å", "energy_meV_per_magnetic_atom": -34}, {"order": "spins opposed in all of the Mn–Mn pairs at 3.40 Å, all at 5.08 Å, none at 8.37 Å and none at 10.96 Å", "energy_meV_per_magnetic_atom": -28}, {"order": "parallel spins", "energy_meV_per_magnetic_atom": 0}]}, "ground_state": {"method": "r²SCAN+rVV10", "program": "dft", "energy_above_hull_meV_per_atom": 278}, "notes_on_the_results": {"notes": ["By their coarse meshes of k-points, the list's energies can be several meV off.", "Its volume ends 6% smaller than in the measured structure from which it began. The calculation leaves out thermal and zero-point expansion.", "Spins are parallel out to 3.41 Å, and opposed in all of the Mn–Mn pairs at 5.05 Å. The spins form (110) layers 2.3 to 3.0 Å apart, two up and two down.", "This is the lowest state found from 16 collinear starts. The list's distances and energies, per Mn, are from rougher runs with fewer k-points, on the structure relaxed from parallel spins. With the two compared states relaxed and with the full k-points, this state lies 37 meV per Mn below parallel spins. The list leaves out further states, from −28 up."]}}